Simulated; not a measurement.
{"what": "The least recoil energy that knocks F off a surface, as in sputtering and in the ion step of plasma atomic layer etching", "surface": "bare Al(100), then modified (added F: 16 in the cell, or 12.6 per nm²)", "kick": "It's given to the F atom, along the outward normal.", "series": "Other records change the material, its ending, the modifier, its coverage, the kicked atoms or the angle.", "method": "Born–Oppenheimer molecular dynamics in plane-wave PAW DFT, with r²SCAN in VASP, a cutoff of 400 eV and no dipole correction. It has a shifted 2×2 mesh, Gaussian smearing of 0.2 eV, whose free energy it follows, and the PAW files Al and F.", "search": "The kicked atoms are given one common velocity, and the rest start still, at 0 K. Velocity Verlet moves them on VASP's forces, with no thermostat and a time step that keeps each move under about 0.1 Å. As bonds stretch, the electrons are solved again from spin-polarised starts, and a lower state is taken. A trial near the threshold then goes back to about where that state became the lower. The energy that it still gains is added to the outward motion of the kicked atoms and their ligands. A trial ends once the leading atom has turned back, or has come clear, with whatever it carries, by 2.5 Å more than the covalent radii's sum and at least 4 Å, or by 0.8 Å less once it's over the whole slab and pulled by under 0.2 eV/Å. One that does neither in 1.6 ps or 700 steps, or that nears the slab's next image, counts as not leaving. One that is clear counts as leaving if it has energy to spare. That is its kinetic energy along the normal, less the binding that remains and the numerical drift of the total energy, of which a hot molecule, or one with atoms that weren't kicked, is charged only its rise's share. The binding comes from the slab and the fragment calculated apart, each neutral and as it stands. Kicks are tried until one that takes it off and one that doesn't lie within 6%. That assumes that a stronger kick never does less, which can fail where the atom runs into others or can take them with it. Where that seemed likely, a weaker kick was tried too.", "limits": "This is one site and one direction, and counts only the first flight. What leaves is taken to be neutral, and the electrons stay in their lowest state that was found. Their total spin is free to change, which a real flight may be too quick for, and would then cost more. There are no vibrations, which would spread the threshold, and no spin–orbit coupling, which would lower it for a heavy open-shell atom. It isn't the ion energy at which sputtering begins, since an ion passes on only part of its energy, and that has to be turned outwards.", "check_against_measurements": "Three thresholds in r²SCAN were checked against electron-beam damage. A threshold's largest part is the energy to free an atom, which was checked by 24 elements' cohesive energies, without zero-point or spin–orbit terms. In r²SCAN those are a mean of 0.36 eV (6%) off, and the differences between elements 0.51 eV (25%), of which 94% have the right sign. The three thresholds meet the marks that were set beforehand, but those differences miss theirs, of 20%, so a comparison between elemental solids is rough. Its bonds to other elements weren't checked.", "slab": "Al₈₀F₁₆, over 127 Å². The slab was cut from the bulk crystal, with 5 atomic layers. The lowest 2 are held at the bulk's places. The modified layer is the lowest, in r²SCAN+rVV10 in our DFT code, of those that learned potentials proposed after 30,862 trial structures. A plasma leaves a layer that is less ordered, and often thicker. Its lattice is r²SCAN+rVV10's, from our DFT code. Its free atoms were relaxed in r²SCAN in VASP, to a largest force of 0.04 eV/Å.", "threshold_in_r²SCAN": {"eV": 9.4, "between_eV": [9.21, 9.717], "found": "where the spare energy vanishes, by interpolation", "the_F_leaves_just_above_it_as": "F", "ratio_to_the_frozen_removal_energy": 1.18}, "doubts": ["Some of these results are doubtful; see the notes after them."], "the_kicked_atoms": {"about": "In r²SCAN, before the kick. Bonds are judged by distance, up to 1.25 times the covalent radii's sum, but none is counted between a compound's cations, and only one for an H on a non-metal. Bader's charges scatter by about 0.1 e between like atoms.", "kicked_mass_Da": 19.0, "depth_of_the_F_under_the_highest_atom_Å": 0.0, "bonds_to_the_rest_Å": {"F–Al": [1.82, 1.82]}, "Bader_charges_e": {"the_kicked_F": -0.85, "mean_of_the_atoms_that_hold_it": {"Al": 2.56}}}, "frozen_removal_energy": {"about": "The energy to take the kicked atoms far away with every atom frozen, theirs and the slab's, as single points on the r²SCAN structure. The slab and the free atoms are each neutral, and each the lowest that a few starting spins led to. The other methods start from r²SCAN's electronic states, and only rVV10 has long-range dispersion. Nothing relaxes, so it's more than a desorption energy.", "eV": {"r²SCAN": 7.95, "r²SCAN+rVV10": 8.0, "PBEsol": 8.05, "RPBE": 7.35}, "the_methods": "agree that it costs energy", "spread_eV": 0.71, "spread_%_of_r²SCAN's": 8.9, "moments_in_r²SCAN_μB": {"free F": 1, "the slab that is left": 0.83}, "note": "The slab that is left has 0.8 μB in PBEsol and 0.8 μB in RPBE."}, "trials_in_r²SCAN": [{"kick_eV": 9.21, "outcome": "F comes clear, but would fall back", "after_fs": 50, "steps_calculated": 34, "highest_rise_Å": 3.02, "kinetic_energy_along_the_normal_eV": 1.36, "binding_that_remains_eV": 1.59, "spare_eV": -0.18, "drift_of_the_total_energy_%_of_the_kick": -0.5}, {"kick_eV": 9.717, "outcome": "F leaves", "after_fs": 46, "steps_calculated": 34, "highest_rise_Å": 3.02, "kinetic_energy_along_the_normal_eV": 1.98, "binding_that_remains_eV": 1.66, "spare_eV": 0.29, "gained_by_changes_of_spin_state_eV": 0.02, "drift_of_the_total_energy_%_of_the_kick": 0.2}, {"kick_eV": 11.43, "outcome": "F leaves", "after_fs": 38, "steps_calculated": 36, "highest_rise_Å": 3.04, "kinetic_energy_along_the_normal_eV": 3.84, "binding_that_remains_eV": 1.43, "spare_eV": 2.38, "gained_by_changes_of_spin_state_eV": 0.03, "drift_of_the_total_energy_%_of_the_kick": 0.2}], "the_slowest_flight_that_left": {"about": "In r²SCAN, after the kick of 9.717 eV. The rise, the kinetic energy and the pull are along the normal, for the centre of mass of the kicked atoms with any ligands that hung on them, less any that have broken away. Their moment is that within the PAW spheres, which hold only part of it.", "columns": ["fs", "rise_Å", "kinetic_energy_eV", "the_cell's_potential_energy_eV", "pull_back_eV_per_Å", "moment_μB"], "rows": [[5.56, 0.54, 8.28, 1.44, 4.12, 0.0], [11.84, 1.07, 6.03, 3.57, 3.9, 0.0], [17.94, 1.51, 4.51, 4.93, 2.93, 0.0], [26.51, 2.05, 3.22, 6.05, 1.98, 0.0], [36.59, 2.58, 2.39, 6.74, 1.08, 0.24], [46.11, 3.02, 1.98, 6.93, 0.67, 0.31]], "hardest_pull_eV_per_Å": 4.36, "at_a_rise_of_Å": 0.63, "as_F_comes_clear": {"angle_from_the_normal_deg": 0, "kinetic_energy_of_its_sideways_motion_eV": 0.0, "kinetic_energy_of_the_slab_eV": 0.83, "largest_move_of_an_atom_of_the_slab_Å": 0.59}}, "least_energy_of_a_particle_that_could_give_the_kick": {"about": "By the kinematics of one elastic head-on collision, from the r²SCAN threshold. They hold only for one direct hit from behind the atom, as by an electron that has crossed a thin foil, and aren't thresholds for a plasma's ions.", "an_ion_eV": {"He": 16.4, "Ne": 9.41, "Ar": 10.8, "Kr": 15.6, "Xe": 21.3}, "an_electron_keV": 75.8}, "tests_of_the_method": {"The frozen removal energy in r²SCAN on a Γ-centred 3×3 mesh": {"eV": 7.94, "difference_eV": -0.01, "difference_%": -0.2}}, "structure": {"about": "In Å, with atoms counted from 0.", "cell": [[11.281, 0.0, 0.0], [0.0, 11.281, 0.0], [0.0, 0.0, 24.8]], "symbols": ["Al", "Al", "Al", "Al", "Al", "Al", "Al", "Al", "Al", "Al", "Al", "Al", "Al", "Al", "Al", "Al", "Al", "Al", "Al", "Al", "Al", "Al", "Al", "Al", "Al", "Al", "Al", "Al", "Al", "Al", "Al", "Al", "Al", "Al", "Al", "Al", "Al", "Al", "Al", "Al", "Al", "Al", "Al", "Al", "F", "F", "F", "Al", "Al", "Al", "Al", "Al", "Al", "Al", "Al", "Al", "Al", "Al", "Al", "F", "F", "F", "F", "Al", "Al", "Al", "Al", "Al", "Al", "Al", "Al", "Al", "Al", "Al", "Al", "F", "F", "F", "F", "Al", "Al", "Al", "Al", "Al", "Al", "Al", "Al", "Al", "Al", "Al", "Al", "F", "F", "F", "F", "F"], "positions": [[1.41, 1.41, 2.0], [1.41, 4.23, 2.0], [1.41, 7.051, 2.0], [1.41, 9.871, 2.0], [4.23, 1.41, 2.0], [4.23, 4.23, 2.0], [4.23, 7.051, 2.0], [4.23, 9.871, 2.0], [7.051, 1.41, 2.0], [7.051, 4.23, 2.0], [7.051, 7.051, 2.0], [7.051, 9.871, 2.0], [9.871, 1.41, 2.0], [9.871, 4.23, 2.0], [9.871, 7.051, 2.0], [9.871, 9.871, 2.0], [2.82, 2.82, 3.994], [2.82, 5.64, 3.994], [2.82, 8.461, 3.994], [2.82, 0.0, 3.994], [5.64, 2.82, 3.994], [5.64, 5.64, 3.994], [5.64, 8.461, 3.994], [5.64, 0.0, 3.994], [8.461, 2.82, 3.994], [8.461, 5.64, 3.994], [8.461, 8.461, 3.994], [8.461, 0.0, 3.994], [0.0, 2.82, 3.994], [0.0, 5.64, 3.994], [0.0, 8.461, 3.994], [0.0, 0.0, 3.994], [4.23, 4.229, 6.032], [7.055, 4.23, 6.079], [9.871, 4.229, 6.133], [1.405, 4.23, 6.079], [5.585, 5.639, 8.051], [8.374, 11.279, 8.134], [0.087, 5.639, 8.134], [2.875, -0.001, 8.051], [4.233, 2.819, 10.457], [6.754, 7.048, 10.204], [-1.409, 4.227, 11.76], [1.712, 7.048, 10.204], [-3.224, 4.228, 11.597], [-1.409, 5.638, 10.597], [-1.408, 2.818, 12.917], [4.23, 7.049, 6.032], [7.055, 7.05, 6.079], [9.871, 7.049, 6.133], [1.405, 7.05, 6.079], [5.585, 8.459, 8.051], [8.374, 14.099, 8.134], [0.087, 8.459, 8.134], [2.875, 2.819, 8.052], [4.233, 5.639, 10.457], [6.753, 9.868, 10.204], [-1.409, 7.048, 11.76], [1.712, 9.868, 10.204], [-3.225, 7.048, 11.597], [-1.409, 8.458, 10.597], [0.407, 7.048, 11.595], [-1.408, 5.638, 12.917], [4.23, 9.869, 6.032], [7.055, 9.87, 6.079], [9.871, 9.87, 6.133], [1.405, 9.87, 6.079], [5.585, 11.28, 8.051], [8.374, 16.919, 8.134], [0.087, 11.279, 8.134], [2.875, 5.639, 8.052], [4.233, 8.459, 10.457], [6.754, 12.689, 10.204], [-1.409, 9.868, 11.76], [1.712, 12.689, 10.204], [-3.225, 9.868, 11.597], [-1.409, 11.278, 10.597], [0.407, 9.868, 11.595], [-1.408, 8.459, 12.917], [4.23, 12.689, 6.032], [7.055, 12.69, 6.079], [9.871, 12.69, 6.133], [1.405, 12.69, 6.079], [5.585, 14.1, 8.051], [8.374, 19.74, 8.134], [0.087, 14.099, 8.134], [2.875, 8.459, 8.052], [4.233, 11.279, 10.457], [6.754, 15.509, 10.204], [-1.409, 12.688, 11.76], [1.712, 15.509, 10.204], [-3.224, 12.688, 11.597], [-1.409, 14.098, 10.597], [0.407, 12.689, 11.595], [-1.408, 11.279, 12.917], [0.407, 4.228, 11.595]], "held_atoms": [0, 1, 2, 3, 4, 5, 6, 7, 8, 9, 10, 11, 12, 13, 14, 15, 16, 17, 18, 19, 20, 21, 22, 23, 24, 25, 26, 27, 28, 29, 30, 31], "kicked_atoms": [46], "direction_of_the_kick": [0, 0, 1], "moves_of_over_0.2_Å_by_the_end_of_the_trial_at_9.717_eV": {"Al 42": [0.0, 0.17, 0.12], "F 46": [0.0, 0.01, 3.02], "Al 89": [0.0, -0.17, 0.12], "F 92": [0.0, 0.0, 0.59]}}, "notes_on_the_results": {"doubts": ["At 9.21 eV much binding remained where the trajectory stopped, 1.59 eV (17% of the kick). That usually means that the fragment still shares charge with the slab, which r²SCAN exaggerates. Any further loss to the slab is neglected.", "At 9.717 eV much binding remained where the trajectory stopped, 1.66 eV (17% of the kick). That usually means that the fragment still shares charge with the slab, which r²SCAN exaggerates. Any further loss to the slab is neglected."]}, "run_times": ["r²SCAN relaxation in VASP (96 atoms): 2,251 s on 32 vCPUs (AMD EPYC).", "single point in VASP (r²SCAN), 7 runs (95 to 96 atoms): 246 to 1,637 s each on 32 vCPUs (AMD EPYC, Intel Xeon).", "single points of a free atom or molecule in VASP, in several spin states (r²SCAN) (1 atoms): 45 s on 16 vCPUs (AMD EPYC).", "a leg of a r²SCAN trajectory in VASP, 6 runs (96 atoms): 2,957 to 8,115 s each on 32 vCPUs (AMD EPYC, Intel Xeon).", "single points in VASP (r²SCAN, r²SCAN+rVV10, PBEsol, RPBE), 2 runs (95 to 96 atoms): 290 to 548 s each on 32 vCPUs (AMD EPYC).", "single points of a free atom or molecule in VASP, in several spin states (r²SCAN, r²SCAN+rVV10, PBEsol, RPBE) (1 atoms): 59 s on 16 vCPUs (AMD EPYC).", "r²SCAN single point in VASP, with Bader's charges by critic2 (96 atoms): 252 s on 32 vCPUs (AMD EPYC)."]}